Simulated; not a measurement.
{"formula": "WSe2", "space_group": "P6_3/mmc", "property": "barrier to an ion's migration", "of": {"ion": "Se", "charge": -2, "mechanism": "vacancy", "path": "the easiest"}, "method": {"name": "a search for hops in the learned potential PET-MAD, which gave no path to be calculated in r²SCAN+rVV10", "program": "UPET 0.3.1 and ASE 3.30", "known_error": "For doubly charged ions in crystals without moments we have compared only four barriers with measurements, which plain r²SCAN missed by 0.1 to 0.3 eV, three of them too low."}, "notes": ["Within one search, any second potential only recalculates the energies, with no atom moved, and its figures aren't given here.", "The values leave out spin–orbit coupling.", "The remaining notes are on the crystal's structure and ground state.", "The gap in r²SCAN+rVV10 is typically 20 to 30% too narrow, by our tests."], "values": {"barrier_eV": null}, "structure": {"cell": {"a": 3.3, "c": 13.15}, "sites": [["W", "2c", "1/3", "2/3", 0.25], ["Se", "4f", "1/3", "2/3", 0.6233]], "relaxed_in": "r²SCAN+rVV10", "starting_structure": "a measured one from the Crystallography Open Database"}, "ground_state": {"method": "r²SCAN+rVV10", "program": "dft", "energy_above_hull_meV_per_atom": 0, "magnetic_order": "none"}, "notes_on_the_results": {"notes": ["No barrier is given, since in the learned potential PET-MAD the atoms round the vacancy rearrange too far for it to be followed from site to site. That rests on structures that the potential relaxed and DFT didn't."]}, "run_times": {"this_property": ["The learned potential PET-MAD, relaxations and nudged elastic bands for a vacancy's hops, unfinished (53 atoms): 28 s on 16 vCPUs (AMD EPYC)."]}}